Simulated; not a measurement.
{"formula": "Ba2FeNbO6", "space_group": "P6_3/mmc", "property": "lattice thermal conductivity", "of": {"temperature_K": 600}, "method": {"name": "the phonons' Boltzmann equation with three-phonon, four-phonon and isotope scattering but none by spins, and wave-like tunnelling between branches, on forces from r²SCAN+U", "program": "The DFT code, phono3py 4.13 and FourPhonon 1.3, with our own scripts for the force constants", "known_error": "In our test of r²SCAN near 300 K on 7 crystals with such strongly damped phonons, it was typically a factor of 1.4 from the measured value, and mostly too low. None of those was a metal or a magnet, or held hydrogen."}, "notes": ["The crystal is taken as perfectly ordered, and any mixing of its elements on one kind of site, as in a solid solution, would usually lower the conductivity, and greatly if their masses differ widely.", "The conductivity is a mean over directions, for the perfect lattice as it is at 0 K, whether or not that survives to this temperature.", "The force constants were fitted to the forces in 18 randomly displaced supercells, with Born charges found by perturbation theory with PBEsol+U, on the crystal as relaxed in that, with a U of 3.5 eV on Fe.", "The strongest bonds set the cubic forces' share, which says little of a loosely held atom.", "The carriers' medians are weighted by the heat that each mode carries, and that of the free path needn't be the product of the other two. These medians follow whichever modes still carry the heat, so more scattering can raise them.", "Branches are counted from the lowest at each wavevector.", "The phonons' mesh has 147 wavevectors, and a listed mode's share of the heat is that of all its equivalent wavevectors together. The modes nearest Γ also stand for the longer waves that the mesh misses, so their shares, and those of the lowest frequencies, depend on the mesh.", "Tunnelling between branches is in the conductivity, and is left out of the shares of the heat and of the medians.", "An element's sites are numbered in the order in which the structure lists them.", "The heat capacity and the diffusivity too are the vibrations' alone.", "Wavevectors q are in the reciprocal axes of the conventional cell.", "The remaining notes are on the crystal's structure and ground state.", "In our tests on oxides, the gap in r²SCAN with a U missed measured ones by 0.5 eV on average, and was about as often too wide as too narrow.", "r²SCAN+U can choose the wrong magnetic order, or give one to a crystal that really has none."], "caution": "Some of these results are doubtful; see the notes after them.", "structure": {"cell": {"a": 5.782, "c": 19.003}, "sites": [["Ba", "2a", 0, 0, 0], ["Ba", "2c", "1/3", "2/3", 0.25], ["Ba", "4f", "1/3", "2/3", 0.6412], ["Fe", "4e", 0, 0, 0.1822], ["Nb", "4f", "1/3", "2/3", 0.0634], ["O", "6g", 0.5, 0, 0], ["O", "6h", 0.8461, 0.6922, 0.25], ["O", "12k", 0.1709, 0.3418, 0.1199]], "relaxed_in": "r²SCAN+U (U = 2.5 eV on Fe)", "starting_structure": "a calculated one from the Materials Project"}, "values": {"conductivity_W_per_m_K": 1.9, "conductivity_by_axis_W_per_m_K": {"a": 1.9, "b": 1.9, "c": 1.9}, "isotopically_pure_conductivity_W_per_m_K": 1.9, "conductivity_in_100_nm_grains_W_per_m_K": 1.7, "conductivity_by_axis_within_one_100_nm_grain_W_per_m_K": {"a": 1.8, "b": 1.8, "c": 1.7}, "frequency_below_which_heat_is_carried_in_100_nm_grains_cm-1": {"50%": 62, "90%": 255}, "percent_of_heat_by_the_lowest_three_branches_in_100_nm_grains": 44, "lattice_thermal_diffusivity_mm2_per_s": 0.67, "isochoric_heat_capacity_MJ_per_m3_K": 2.85, "heat_carriers": {"median_free_path_nm": 14, "median_speed_km_per_s": 3.0, "median_lifetime_ps": 3.5, "percent_of_heat_capacity_that_carries_half_the_heat": 0.39}, "frequency_below_which_heat_is_carried_cm-1": {"50%": 58, "90%": 220}, "percent_of_heat_by_frequency_cm-1": {"0 to 50": 37, "50 to 100": 38, "100 to 150": 5, "150 to 200": 8, "200 to 250": 3, "250 to 300": 2, "300 to 350": 2, "over 350": 4}, "percent_of_heat_by_branch": {"1": 17, "2": 18, "3": 13, "4": 5, "5": 14, "6": 1, "7 to 120": 32}, "modes_that_carry_the_most_heat": [{"branch": 3, "at": "q = (1/7, 0, 0)", "equivalent_wavevectors": 6, "frequency_cm-1": 58, "speed_km_per_s": 5.3, "lifetime_ps": 5.1, "percent_of_heat": 8.5}, {"branch": 2, "at": "q = (1/7, 0, 1/3)", "equivalent_wavevectors": 12, "frequency_cm-1": 39, "speed_km_per_s": 3.1, "lifetime_ps": 8.0, "percent_of_heat": 7.4}, {"branch": 5, "at": "q = (0, 0, 1/3)", "equivalent_wavevectors": 2, "frequency_cm-1": 38, "speed_km_per_s": 6.3, "lifetime_ps": 14, "percent_of_heat": 6.9}, {"branch": 5, "at": "q = (1/7, 0, 1/3)", "equivalent_wavevectors": 12, "frequency_cm-1": 66, "speed_km_per_s": 4.6, "lifetime_ps": 3.3, "percent_of_heat": 6.8}, {"branch": 1, "at": "q = (1/7, 0, 0)", "equivalent_wavevectors": 6, "frequency_cm-1": 32, "speed_km_per_s": 3.2, "lifetime_ps": 8.2, "percent_of_heat": 5.0}, {"branch": 1, "at": "q = (1/7, 0, 1/3)", "equivalent_wavevectors": 12, "frequency_cm-1": 38, "speed_km_per_s": 3.1, "lifetime_ps": 5.3, "percent_of_heat": 4.8}, {"branch": 2, "at": "q = (1/7, 0, 0)", "equivalent_wavevectors": 6, "frequency_cm-1": 34, "speed_km_per_s": 3.2, "lifetime_ps": 7.0, "percent_of_heat": 4.4}, {"branch": 1, "at": "q = (0, 0, 1/3)", "equivalent_wavevectors": 2, "frequency_cm-1": 20, "speed_km_per_s": 3.3, "lifetime_ps": 19, "percent_of_heat": 2.4}], "heat_capacity_weighted_anharmonic_linewidth_percent_of_frequency": 6.8, "cubic_forces_at_classical_thermal_displacements_percent_of_harmonic": 20, "four_phonon_percent_of_heat_carrying_phonons_scattering": 13, "tunnelling_percent_of_conductivity": 44}, "ground_state": {"method": "r²SCAN+U", "program": "dft", "energy_above_hull_meV_per_atom": 26, "magnetic_order": "antiferromagnetic"}, "notes_on_the_results": {"notes": ["The forces are those of the antiferromagnetic state that was calculated, at 0 K. Its spins then have less symmetry than the crystal, so the fit averages the force constants over their domains, and misses the harmonic forces by 0.5%. Heat that the spins carry is left out, and so is their scattering of phonons. That scattering would lower the lattice's part, above all where the spins are disordered. In our test at 300 K, MnF₂, MnO and MnTe, and NiO and Fe₂O₃ with a U, came out at 0.7 to 1.4 times their measured conductivities, but Cr₂O₃ at 3.4 times.", "The conductivity would be 9% higher without four-phonon scattering, and unchanged in the relaxation-time approximation.", "Our own correction for the longest sound waves, which phono3py's mesh samples poorly, gives 10% of the conductivity.", "The grains' walls are taken to scatter every phonon. The conductivity in grains includes 0.84 W/(m K) of tunnelling, which was calculated again with the walls' scattering added to the modes' widths. The values by axis within one grain include tunnelling.", "Tunnelling isn't calculated again for the mean values without four-phonon scattering and with one isotope of each element, but is held at 0.84 W/(m K).", "By the fitted force constants, the lowest optical mode at Γ is 51 cm⁻¹, moving the atoms mostly perpendicular to c, with 52% of its kinetic energy on Ba (28% on Ba1 and 24% on Ba3), 26% on Nb and 16% on O (12% on O3); and the lowest mode of the waves that double the cell, at A, is 29 cm⁻¹, moving the atoms mostly perpendicular to c, with 55% of its kinetic energy on Ba (28% on Ba3 and 15% on Ba1), 18% on Nb, 16% on O and 10% on Fe. Under 40 cm⁻¹ the fit can be off by tens of cm⁻¹, and can hide a weak instability. A mode can be low because its atoms are heavy, so these shares needn't show which atom is held most loosely.", "At 600 K its phonons are strongly damped. Heat then also shifts their frequencies, which is left out, and can change the value by a third or more.", "A separate calculation of its harmonic spectrum, by frozen waves, found no imaginary mode at its own wavevectors.", "The remaining notes are on the crystal's structure and ground state.", "The crystal lies 26 meV per atom above another structure of this formula, one from the Materials Project in space group Fm-3m."]}, "run_times": {"this_property": ["Drawing of randomly displaced supercells: 5 s on 4 vCPUs (AMD EPYC).", "r²SCAN+U single point, 20 runs (spin-polarised): from 2.2 min (320 atoms, 2 k-points) to 8.4 min (240 atoms, 2×2×2 k-mesh) on 16 vCPUs (Intel Xeon), summing to 97 min.", "r²SCAN+U single point, 2 runs (400 atoms, 2×2×2 k-mesh, spin-polarised): 7.0 to 9.8 min each on 32 vCPUs (Intel Xeon).", "PBEsol+U single point, 2 runs (80 atoms, spin-polarised): 16 s (8 k-points) and 54 s (48 k-points) on 16 vCPUs (Intel Xeon).", "PBEsol+U relaxation (80 atoms, 8 k-points, spin-polarised, 7 steps): 38 s on 16 vCPUs (Intel Xeon).", "PBEsol+U single point with band energies, 2 runs (80 atoms, 48 k-points, spin-polarised): 81 s (bands at 15 k-points) and 4.3 min (bands at 40 k-points) on 16 vCPUs (Intel Xeon).", "PBEsol+U DFPT permittivity and Born charges with their ground state (80 atoms, 24 k-points, further k-points of its own for the field's response, spin-polarised): 3.9 min on 16 vCPUs (Intel Xeon).", "phono3py and FourPhonon, phonon Boltzmann transport with three-phonon scattering and randomly sampled four-phonon processes, after a fit of force constants to given forces (40 atoms, 147 three-phonon q-points): 5.8 min on 16 vCPUs (AMD EPYC).", "Together these used 40 vCPU-hours."]}}